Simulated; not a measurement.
{"formula": "Na3GaRh2O6", "space_group": "C2/m", "property": "refractive index and optical absorption", "method": {"name": "r²SCAN by independent particles, moved to HSE06's gap, without excitons, local fields, phonons or spin–orbit coupling", "program": "dft", "known_error": "In our tests on 54 crystals with direct gaps over 1.2 eV, it missed the refractive index measured below the gap by 3% on average, while Abbe numbers were about a quarter too high, and absorption near the edge was often only half the measured."}, "notes": ["If this gap lies between the filled and the empty d levels of Rh, excitations within that shell can absorb light far below it.", "The onsets share the error of HSE06's gap. In our tests on 13 compounds of Ru, Rh or Os without moments, to which it gave under 2.3 eV, HSE06's gap was always wider than the measured one, by 0.35 eV on average.", "Coordinates of k are in the reciprocal axes of the conventional cell.", "The remaining notes are on the crystal's structure and ground state.", "In our tests on compounds of Rh, Ir, Pd, Pt or Au with oxygen or a halogen, the gap in r²SCAN was typically 30 to 50% narrower than HSE06's, which may itself be too wide."], "values": {"refractive_index_at_long_wavelengths": 2.1, "electronic_permittivity": 4.43, "refractive_index_at_589_nm": 2.17, "refractive_index_at_589_nm_by_polarisation": {"perpendicular to the ab plane": 1.99, "along a": 2.25, "along b": 2.25}, "birefringence_at_long_wavelengths": 0.227, "birefringence_at_589_nm": 0.259, "abbe_number": 23, "onset_of_direct_absorption_at_1_per_μm_eV": 3.86, "onset_above_band_gap_eV": 0.1, "onset_of_direct_absorption_at_10_per_μm_eV": 4.34, "direct_absorption_at_589_nm_per_μm": 0, "efficiency_of_an_ideal_solar_cell_0.5_μm_thick_by_direct_absorption_percent": 0.2}, "structure": {"cell": {"a": 5.315, "b": 9.204, "c": 5.481, "beta": 108.83}, "sites": [["Na", "2a", 0, 0, 0], ["Na", "4g", 0, 0.3298, 0], ["Ga", "2d", 0, 0.5, 0.5], ["Rh", "4h", 0, 0.1666, 0.5], ["O", "4i", 0.2395, 0, 0.7006], ["O", "8j", 0.2303, 0.3364, 0.7001]], "relaxed_in": "r²SCAN", "starting_structure": "a calculated one from the Alexandria database"}, "ground_state": {"method": "r²SCAN", "program": "dft", "energy_above_hull_meV_per_atom": 0, "magnetic_order": "none"}, "notes_on_the_results": {"notes": ["Every transition is moved up by 1.60 eV, which makes the least direct gap 3.81 eV, as in HSE06. The band gap in HSE06 is 3.77 eV, and without phonons nothing is absorbed between the two.", "The transition across r²SCAN's least direct gap, at a point near k = (0.17, 1, 0.33), is forbidden or nearly so: its Kane energy 2|p|²/m is under 0.01 eV. The first transition at that point whose mean Kane energy is 1 eV or more lies 2.42 eV higher.", "The polarisations' onsets lie close together: their spread, from where one reaches 1 per μm to where all do, is 0.04 eV.", "Up to 11 eV, the mean ε₂, smoothed by 0.1 eV, has peaks of 3.5 at 4.8 eV, 4.9 at 6.4 eV and 9.2 at 7.6 eV."]}, "run_times": {"this_property": ["HSE06 single point with band energies (12 atoms, 84 k-points, bands at 8 k-points): 26 s on 16 vCPUs (Intel Xeon).", "r²SCAN single point with independent-particle optics (12 atoms, 135 k-points, 96 bands, k·p interpolation between the k-points): 68 s on 4 vCPUs (Intel Xeon).", "r²SCAN single point with independent-particle optics (12 atoms, 135 k-points, 1 k-point for the optics, 27 empty bands): 26 s on 4 vCPUs (Intel Xeon).", "Together these used 13 vCPU-minutes."]}}